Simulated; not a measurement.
{"series": "The resistance of grain boundaries in Ru (hcp): symmetric tilt about [1-210]", "what_changes": "the tilt angle, which is 0° on (0001). A member keeps its usual name, which may be another description of the same boundary.", "about": "These values are gathered from the members' own records, and the series may have further members that aren't given here. A pair of members is compared in the methods that have both. The methods disagree on it if two put it in opposite orders, each by more than any stated margin, and it's otherwise too close to tell if one is within that margin. Signs are counted likewise. A percentage is null where the mean size is within the margin. Agreement between methods doesn't show that they're right.", "quantities": [{"quantity": "the specific resistance at 300 K, in fΩ m²", "methods_and_checks": ["Landauer transmission from plane-wave DFT, in r²SCAN, PBEsol and LAK (the meta-GGA of Lebeda, Aschebrock and Kümmel), across one flat, ordered boundary that r²SCAN relaxed from potentials' proposals. The resistance leaves out the perfect crystals' ballistic one. This method missed its lab check. As a share of what measured polycrystals show for each boundary crossed, which is itself uncertain by up to twofold, the median resistance of clean coincidence boundaries was about 90% in Al, 20% in Cu and 20% in Ni. Against less certain measurements it was about 50% in Au and 80% in Mo. Aluminium's coherent twin resisted 9 times as much as in its one measurement, in each of two programs. Earlier studies by this method missed too, as real boundaries in bulk metals resisted more than the calculated ones."], "members": [{"member": "(10-19)[1-210] symmetric tilt boundary, at 23°", "note": "In the transmission's longer slab r²SCAN leaves a force of 0.12 eV/Å on a relaxed atom.", "r²SCAN": 0.715, "PBEsol": 0.717, "LAK": 0.718}, {"member": "(10-18)[1-210] symmetric tilt boundary, at 26°", "r²SCAN": 0.689, "PBEsol": 0.691, "LAK": 0.691}, {"member": "(10-17)[1-210] symmetric tilt boundary, at 29°", "note": "In the transmission's longer slab r²SCAN leaves a force of 0.11 eV/Å on a relaxed atom.", "r²SCAN": 0.687, "PBEsol": 0.689, "LAK": 0.689}, {"member": "(10-15)[1-210] symmetric tilt boundary, at 40°", "note": "In the transmission's longer slab r²SCAN leaves a force of 0.12 eV/Å on a relaxed atom.", "r²SCAN": 0.693, "PBEsol": 0.697, "LAK": 0.694}, {"member": "(10-14)[1-210] symmetric tilt boundary, at 49°", "note": "In the transmission's longer slab r²SCAN leaves a force of 0.14 eV/Å on a relaxed atom.", "r²SCAN": 0.507, "PBEsol": 0.508, "LAK": 0.509}, {"member": "(20-27)[1-210] symmetric tilt boundary, at 55°", "note": "Few or none of the search's random starts led straight to this form, so a lower one may well exist. In the transmission's longer slab r²SCAN leaves a force of 0.15 eV/Å on a relaxed atom.", "r²SCAN": 0.492, "PBEsol": 0.494, "LAK": 0.494}, {"member": "(10-13)[1-210] symmetric tilt boundary, at 62°", "note": "In the transmission's longer slab r²SCAN leaves a force of 0.14 eV/Å on a relaxed atom.", "r²SCAN": 0.318, "PBEsol": 0.32, "LAK": 0.318}, {"member": "(20-25)[1-210] symmetric tilt boundary, at 72°", "note": "In the transmission's longer slab r²SCAN leaves a force of 0.19 eV/Å on a relaxed atom.", "r²SCAN": 0.455, "PBEsol": 0.455, "LAK": 0.456}, {"member": "(30-37)[1-210] symmetric tilt boundary, at 76°", "note": "In the transmission's longer slab r²SCAN leaves a force of 0.18 eV/Å on a relaxed atom.", "r²SCAN": 0.584, "PBEsol": 0.586, "LAK": 0.586}, {"member": "(10-12)[1-210] symmetric tilt boundary, at 85°", "note": "In the transmission's longer slab r²SCAN leaves a force of 0.14 eV/Å on a relaxed atom.", "r²SCAN": 0.544, "PBEsol": 0.543, "LAK": 0.55}, {"member": "(30-35)[1-210] symmetric tilt boundary, at 95°", "note": "In the transmission's longer slab r²SCAN leaves a force of 0.12 eV/Å on a relaxed atom.", "r²SCAN": 0.661, "PBEsol": 0.668, "LAK": 0.661}, {"member": "(20-23)[1-210] symmetric tilt boundary, at 101°", "note": "In the transmission's longer slab r²SCAN leaves a force of 0.12 eV/Å on a relaxed atom.", "r²SCAN": 0.494, "PBEsol": 0.494, "LAK": 0.5}, {"member": "(30-34)[1-210] symmetric tilt boundary, at 108°", "note": "In the transmission's longer slab r²SCAN leaves a force of 0.15 eV/Å on a relaxed atom.", "r²SCAN": 0.442, "PBEsol": 0.44, "LAK": 0.448}, {"member": "(40-45)[1-210] symmetric tilt boundary, at 111°", "r²SCAN": 0.574, "PBEsol": 0.575, "LAK": 0.579}, {"member": "(10-11)[1-210] symmetric tilt boundary, at 122°", "r²SCAN": 0.284, "PBEsol": 0.283, "LAK": 0.287}, {"member": "(40-43)[1-210] symmetric tilt boundary, at 135°", "r²SCAN": 0.679, "PBEsol": 0.682, "LAK": 0.682}, {"member": "(30-32)[1-210] symmetric tilt boundary, at 140°", "r²SCAN": 0.684, "PBEsol": 0.689, "LAK": 0.685}, {"member": "(20-21)[1-210] symmetric tilt boundary, at 149°", "note": "In the transmission's longer slab r²SCAN leaves a force of 0.17 eV/Å on a relaxed atom.", "r²SCAN": 0.468, "PBEsol": 0.472, "LAK": 0.468}, {"member": "(50-52)[1-210] symmetric tilt boundary, at 155°", "note": "In the transmission's longer slab r²SCAN leaves a force of 0.16 eV/Å on a relaxed atom.", "r²SCAN": 0.766, "PBEsol": 0.772, "LAK": 0.766}, {"member": "(30-31)[1-210] symmetric tilt boundary, at 159°", "note": "Few or none of the search's random starts led straight to this form, so a lower one may well exist. In the transmission's longer slab r²SCAN leaves a force of 0.18 eV/Å on a relaxed atom.", "r²SCAN": 0.698, "PBEsol": 0.704, "LAK": 0.699}, {"member": "(40-41)[1-210] symmetric tilt boundary, at 164°", "note": "In the transmission's longer slab r²SCAN leaves a force of 0.13 eV/Å on a relaxed atom.", "r²SCAN": 0.611, "PBEsol": 0.616, "LAK": 0.613}, {"member": "(50-51)[1-210] symmetric tilt boundary, at 167°", "note": "In the transmission's longer slab r²SCAN leaves a force of 0.12 eV/Å on a relaxed atom.", "r²SCAN": 0.505, "PBEsol": 0.507, "LAK": 0.508}], "agreement": {"margin": 0.02, "all methods": {"on_each_member's_sign": {"agree": 22, "disagree": 0}, "on_each_pair's_order": {"agree": 203, "disagree": 0, "too_close_to_tell": 28}}, "PBEsol against r²SCAN": {"on_each_member's_sign": {"agree": 22, "disagree": 0}, "on_each_pair's_order": {"agree": 204, "disagree": 0, "too_close_to_tell": 27}, "mean_difference": 0.00236, "mean_absolute_difference_as_percent_of_the_mean_size": 0.5, "mean_absolute_difference_in_changes_between_members_as_percent_of_their_mean_size": 1.9}, "LAK against r²SCAN": {"on_each_member's_sign": {"agree": 22, "disagree": 0}, "on_each_pair's_order": {"agree": 204, "disagree": 0, "too_close_to_tell": 27}, "mean_difference": 0.00232, "mean_absolute_difference_as_percent_of_the_mean_size": 0.4, "mean_absolute_difference_in_changes_between_members_as_percent_of_their_mean_size": 1.4}}}]}